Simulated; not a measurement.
{"formula": "YPtZn11", "space_group": "C2/m", "property": "relaxed structure and formation energy", "method": {"name": "r²SCAN", "program": "dft", "known_error": "On alloys and other crystals with few anions or none in our tests, it missed measured formation enthalpies by 0.05 eV per atom and volumes by 1.5% on average. Its competing phases and elements may have used any of our builds. Put on one zero, their energies agreed within 0.13 meV per atom in nine of ten, but about one magnetic run in fifty ended in another state."}, "notes": ["A learned potential took the relaxation's first steps, and DFT finished it. No distortion of lower symmetry was looked for, except any that an order of spins or orbitals brings, so the crystal may be unstable against one.", "The values with spin–orbit coupling rest on a further run, with no atom moved. All the others leave it out.", "The hull is built from a list of measured and predicted phases of these elements, in the same method. Most of those were relaxed by a learned potential and then loosely by DFT, which in a few left the potential's cell as it was.", "In our tests the cohesive energies of 22 transition metals missed by 0.4 eV per atom on average, and a compound carries its elements' errors in proportion.", "The states at the Fermi level are averaged over about 0.1 eV.", "A label such as Zn1 counts that element's sites, in the structure's order.", "The formation energy is relative to hcp Y (ferromagnetic in r²SCAN, unlike the real metal; the moments lower that metal by about 40 meV per Y atom), fcc Pt and hcp Zn.", "Our list of phases has no other structure of this formula, so none was compared."], "structure": {"cell": {"a": 5.111, "b": 12.517, "c": 6.686, "beta": 111.79}, "sites": [["Y", "2a", 0, 0, 0], ["Pt", "2c", 0, 0, 0.5], ["Zn", "2d", 0, 0.5, 0.5], ["Zn", "4e", 0.25, 0.25, 0], ["Zn", "8j", 0.1044, 0.3903, 0.2153], ["Zn", "8j", 0.1664, 0.1766, 0.3545]], "relaxed_in": "r²SCAN", "before_relaxation": {"source": "a calculated one from the Alexandria database", "space_group": "C2/m", "cell": {"a": 5.232, "b": 12.624, "c": 6.758, "beta": 111.91}, "sites": [["Y", "2a", 0, 0, 0], ["Pt", "2c", 0, 0, 0.5], ["Zn", "2d", 0, 0.5, 0.5], ["Zn", "4e", 0.25, 0.25, 0], ["Zn", "8j", 0.1042, 0.3908, 0.2146], ["Zn", "8j", 0.1658, 0.1763, 0.3537]]}}, "values": {"formation_energy_eV_per_atom": -0.314, "energy_above_hull_meV_per_atom": 25, "cohesive_energy_eV_per_atom": 2.31, "band_gap_eV": 0.0, "states_at_fermi_level_per_eV_per_atom": 0.32, "unenhanced_sommerfeld_coefficient_mJ_per_K2_per_mol_of_atoms": 0.76, "density_g_per_cm3": 8.39, "volume_Å3_per_atom": 15.28, "magnetic_order": "none", "formation_energy_with_spin_orbit_eV_per_atom": -0.31, "band_gap_with_spin_orbit_eV": 0.0, "states_at_fermi_level_with_spin_orbit_per_eV_per_atom": 0.32, "dimensions_of_bonding": 3, "is_polar": false, "nearest_neighbours_Å": {"Zn–Zn": 2.55, "Pt–Zn": 2.56, "Y–Zn": 3.12}, "neighbours": {"Y": "18 Zn at 3.12 to 3.38 Å and 2 Pt at 3.34 Å", "Pt": "10 Zn (2 at 2.56, 4 at 2.60 and 4 at 2.68 Å) and 2 Y at 3.34 Å [icosahedron]", "Zn1": "2 Pt at 2.56 Å, 8 Zn (4 at 2.56 and 4 at 2.74 Å) and 2 Y at 3.37 Å [icosahedron]", "Zn2": "10 Zn at 2.55 to 2.72 Å and 2 Y at 3.38 Å [icosahedron]", "Zn3": "9 Zn at 2.55 to 2.85 Å, 1 Pt at 2.60 Å and 2 Y at 3.19 Å [distorted icosahedron]", "Zn4": "12 Zn at 2.58 to 3.24 Å, 1 Pt at 2.68 Å and 1 Y at 3.12 Å"}, "lowest_mixture_of_other_formulas": [{"formula": "Y2Zn17", "space_group": "R-3m", "share_of_atoms": 0.696, "formation_energy_eV_per_atom": -0.283, "structure_is_from": "the Materials Project"}, {"formula": "PtZn3", "space_group": "I4/mmm", "share_of_atoms": 0.278, "formation_energy_eV_per_atom": -0.441, "structure_is_from": "the Materials Project"}, {"formula": "YPt2Zn4", "space_group": "P4_2/mnm", "share_of_atoms": 0.026, "formation_energy_eV_per_atom": -0.72, "structure_is_from": "Alexandria"}], "energy_above_that_mixture_meV_per_atom": 25}, "notes_on_the_results": {"notes": ["The relaxed crystal is itself among the listed phases, one from Alexandria.", "No lower state came from starting with parallel spins."]}, "run_times": {"relaxation_and_ground_state": ["The learned potential PET-MAD, first guess at the structure, which DFT may not use (13 atoms): 11 s on 4 vCPUs (AMD EPYC).", "r²SCAN single point, 2 runs (13 atoms): 15 s (48 k-points, spin-polarised) and 20 s (192 k-points, light settings) on 4 vCPUs (AMD EPYC).", "r²SCAN single point, 3 runs (13 atoms): from 13 s to 13 s (both of those: 192 k-points, spin-polarised, light settings) on 16 vCPUs (AMD EPYC), summing to 39 s.", "r²SCAN relaxation, 2 runs (13 atoms): 15 s (240 k-points, 5 steps) and 20 s (450 k-points, 4 steps) on 16 vCPUs (AMD EPYC).", "r²SCAN single point with band energies (13 atoms, 240 k-points, bands at 338 k-points): 17 s on 16 vCPUs (AMD EPYC).", "r²SCAN single point with density of states (13 atoms, 108 k-points, 864-point k-mesh for the density of states): 11 s on 16 vCPUs (AMD EPYC).", "r²SCAN+SOC single point with density of states (13 atoms, 108 k-points, 864-point k-mesh for the density of states): 58 s on 16 vCPUs (AMD EPYC).", "Together these used 46 vCPU-minutes."]}}